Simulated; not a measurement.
{"formula": "Sr2Pt2Sb", "space_group": "Immm", "property": "plasma frequency and Fermi velocity", "method": {"name": "r²SCAN+rVV10", "program": "The DFT code and BoltzTraP2 26.3.1", "known_error": "In our tests on 28 metals, its plasma frequencies missed the measured ones by 13% in the median and were mostly too high, most of all in the magnets Fe and FeSn, at 1.7 and 2.6 times the measured."}, "notes": ["BoltzTraP2 interpolated the bands from 724 irreducible k-points. The sums over the Fermi surface are at 300 K, without spin–orbit coupling. The plasma frequency is Drude's, unscreened. All electrons are taken to have one mean free path λ, which isn't calculated. Correlations that make electrons heavier are left out."], "caution": "Some of these results are doubtful; see the notes after them.", "values": {"plasma_frequency_eV": 3.61, "rms_fermi_velocity_1e5_m_per_s": 8.41, "resistivity_times_mean_free_path_1e-16_ohm_m2": 33.5, "lowest_plasma_frequency_eV": 0.87, "highest_plasma_frequency_eV": 6.0, "resistivity_times_mean_free_path_along_best_axis_1e-16_ohm_m2": 12.5, "resistivity_times_mean_free_path_along_worst_axis_1e-16_ohm_m2": 265}, "structure": {"cell": {"a": 4.611, "b": 5.779, "c": 9.182}, "sites": [["Sr", "4i", 0, 0, 0.3002], ["Pt", "4g", 0, 0.2663, 0], ["Sb", "2b", 0, 0.5, 0.5]], "relaxed_in": "r²SCAN+rVV10", "starting_structure": "a calculated one from the Alexandria database"}, "ground_state": {"method": "r²SCAN+rVV10", "program": "dft", "energy_above_hull_meV_per_atom": 41, "magnetic_order": "none"}, "notes_on_the_results": {"notes": ["The plasma frequency is 6.00 eV along a, 1.52 along b and 0.87 along c, with a root mean square of 3.61. On their own k-mesh, these sums have 0.17 states per eV and atom at the Fermi level.", "The resistivity times λ is 12.5 × 10⁻¹⁶ Ω m² along a, 169 along b and 265 along c, with a harmonic mean of 33.5.", "Its free electrons move almost only along one direction. Such a metal often opens a gap by a Peierls distortion, which needs a larger cell or less symmetry than the relaxation allows."]}, "run_times": {"this_property": ["r²SCAN+rVV10 single point with band energies (5 atoms, 432 k-points, bands at 110 k-points): 14 s on 4 vCPUs (AMD EPYC).", "r²SCAN+rVV10 single point with band energies, 4 runs (5 atoms, 432 k-points): from 11 s (bands at 298 k-points) to 12 s (bands at 724 k-points) on 16 vCPUs (AMD EPYC), summing to 46 s.", "BoltzTraP2, band interpolation and Boltzmann transport, 3 runs (5 atoms, 3 bands): from 4 s (110 irreducible k-points) to 5 s (724 irreducible k-points) on 4 vCPUs (Intel Xeon), summing to 13 s.", "Together these used 14 vCPU-minutes."]}}